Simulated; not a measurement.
{"formula": "Lu3TlC", "space_group": "Pm-3m", "property": "Seebeck coefficient against doping and temperature", "of": {"carriers": "electrons"}, "method": {"name": "Boltzmann equation at a constant relaxation time, on HSE06's bands with spin–orbit coupling, as our own script fitted them to its levels and r²SCAN's", "program": "The DFT code and BoltzTraP2 26.3.1", "known_error": "In our tests on five undoped semimetals at 300 K, it had the wrong sign in two, and missed the measured coefficients by 8 to 79 μV/K, while it gave another, Fe₂VAl, a false gap of about 1 eV. In later tests with the DFT code on ScAs and WSi₂, whose bands overlap by over 1 eV, it had the right signs, and missed their small coefficients by up to 7 μV/K. Our only test on a doped crystal whose bands overlap by over 0.1 eV in r²SCAN was Cu₃SbSe₄, which is really a semiconductor, and there it missed measured coefficients by up to 370 μV/K."}, "notes": ["BoltzTraP2 interpolated the bands from 247 k-points that symmetry leaves distinct, and misses further points near the edges by about 1 meV.", "Each mass is that of one parabolic band with as many electrons and the same conductivity or Seebeck coefficient. Those are of the electrons alone, and count the undoped crystal's own among them.", "While one sign of carrier conducts, the coefficient depends on how the relaxation time changes with energy, and not on its length. The second set of values has scattering in proportion to the density of states, which in doped crystals missed measurements by more, nearly always falling short, and sometimes had the wrong sign. Among undoped semimetals it had the measured sign in CoSi, NbP, NbAs, TaAs and ScAs, but on r²SCAN's bands not in Fe₂VAl.", "Doping only moves the Fermi level in the static crystal's bands, which is crude at 10²¹ per cm³. Phonon drag and polarons are left out, and whether the crystal can be so doped or so heated isn't calculated."], "caution": "Some of these results are doubtful; see the notes after them.", "structure": {"cell": {"a": 4.75}, "sites": [["Lu", "3c", 0, 0.5, 0.5], ["Tl", "1a", 0, 0, 0], ["C", "1b", 0.5, 0.5, 0.5]], "relaxed_in": "r²SCAN", "starting_structure": "a calculated one from the Materials Project"}, "values": {"net_doping_per_cm3": [1e+18, 1e+19, 1e+20, 1e+21], "seebeck_coefficient_microvolt_per_K": {"300 K": [-59, -63, -68, -21], "600 K": [-54, -58, -79, -43], "900 K": [-40, -43, -66, -67]}, "seebeck_coefficient_with_scattering_by_density_of_states_microvolt_per_K": {"300 K": [30, 29, 7, 7], "600 K": [7, 8, 7, -2], "900 K": [-7, -6, -5, -8]}, "conductivity_over_relaxation_time_1e18_per_ohm_m_s": {"300 K": [11, 11, 17, 47], "600 K": [13, 14, 17, 47], "900 K": [18, 18, 20, 47]}, "undoped_seebeck_coefficient_microvolt_per_K": {"300 K": -59, "600 K": -54, "900 K": -39}, "undoped_seebeck_coefficient_with_scattering_by_density_of_states_microvolt_per_K": {"300 K": 30, "600 K": 7, "900 K": -7}, "undoped_conductivity_over_relaxation_time_1e18_per_ohm_m_s": {"300 K": 11, "600 K": 13, "900 K": 18}, "undoped_carriers_of_each_sign_per_cm3": {"300 K": 4.5e+19, "600 K": 7.3e+19, "900 K": 1.2e+20}, "fermi_level_above_the_conduction_band_bottom_eV": {"300 K": [0.08, 0.09, 0.13, 0.36], "600 K": [0.06, 0.06, 0.11, 0.35], "900 K": [0.05, 0.06, 0.09, 0.33]}, "conductivity_mass_in_electron_masses": {"300 K": [0.22, 0.23, 0.27, 0.61], "600 K": [0.3, 0.3, 0.33, 0.6], "900 K": [0.38, 0.38, 0.4, 0.62]}, "seebeck_mass_in_electron_masses": {"300 K": [0.8, 0.83, 0.95, 0.7], "600 K": [0.82, 0.82, 0.83, 0.76], "900 K": [0.81, 0.81, 0.81, 0.85]}, "highest_power_factor_over_relaxation_time_1e10_W_per_m_K2_s": {"300 K": 8.2, "600 K": 13, "900 K": 21}, "doping_at_that_power_factor_per_cm3": {"300 K": 1e+20, "600 K": 2e+20, "900 K": 1e+21}, "seebeck_coefficient_at_that_power_factor_microvolt_per_K": {"300 K": -67, "600 K": -77, "900 K": -67}, "overlap_of_these_bands_eV": 0.31}, "ground_state": {"method": "r²SCAN", "program": "dft", "energy_above_hull_meV_per_atom": 0, "magnetic_order": "none"}, "notes_on_the_results": {"notes": ["The bands are r²SCAN's, corrected by a fit to HSE06's own levels at 53 k-points. Near the edges the fit misses a point that is left out of it by about 4 meV, on average.", "The bands have an overlap of 0.31 eV, against an overlap of 0.22 eV in r²SCAN with spin–orbit coupling. A narrow gap or an overlap can change much with the method, and these results with it. HSE06 was made self-consistent on a thin k-mesh, which can widen a narrow gap by about 0.05 eV.", "Within 0.3 eV of their bottom, the conduction bands have minima at a point near k = (0.2, 0, 0) (6 valleys). Here k is in the reciprocal axes of the conventional cell. Valleys with a barrier of under 15 meV between them count as one.", "If the real crystal has a gap, even HSE06 may leave it too narrow or closed, since the structure was relaxed without one, which can move the bonds that set it.", "The undoped crystal's own electrons and holes change the coefficient by 10 μV/K or more up to 10²⁰ per cm³ at 300 K, up to 10²⁰ at 600 K and up to 10²⁰ at 900 K, and the second set's often at heavier doping and lower temperature too. Those values hang on the overlap, and on giving electrons and holes the same relaxation time.", "The undoped values hang on the overlap, and the coefficient above all on the assumption that electrons and holes have the same relaxation time. At 300 and 600 K the two sets disagree even in its sign, so the bands alone don't settle it.", "The highest power factor is sought among the dopings of 10¹⁷ to 10²¹ per cm³ that give the coefficient the carriers' own sign, and leave the Fermi level within 0.5 eV of the overlap. At 900 K it is still rising at one of those limits. At 300, 600 and 900 K its coefficient is under 100 μV/K in size, so the carriers' own conduction of heat would leave a poor thermoelectric."]}, "run_times": {"this_property": ["r²SCAN+SOC single point with band energies, 2 runs (5 atoms, 500 k-points): 20 s (bands at 6 k-points) and 26 s (bands at 28 k-points) on 4 vCPUs (Intel Xeon).", "r²SCAN+SOC single point with band energies, 4 runs (5 atoms, 500 k-points): from 11 s (bands at 55 k-points) to 13 s (bands at 70 k-points) on 16 vCPUs (AMD EPYC), summing to 48 s.", "Gaussian-process model of a hybrid's correction to the bands, 3 runs: 1 to 2 s each on 4 vCPUs (Intel Xeon), summing to 4 s.", "HSE06+SOC single point with band energies, 2 runs (5 atoms, 32 k-points, light settings): 26 s (bands at 27 k-points) and 33 s (bands at 20 k-points) on 16 vCPUs (AMD EPYC).", "BoltzTraP2, band interpolation and Boltzmann transport (5 atoms, 7 bands, 247 irreducible k-points): 11 s on 4 vCPUs (Intel Xeon).", "BoltzTraP2, band interpolation and search for valleys (5 atoms, 7 bands, 247 irreducible k-points): 11 s on 4 vCPUs (AMD EPYC).", "Together these used 33 vCPU-minutes."]}}